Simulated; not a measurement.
{"formula": "In2NbCl4F2", "space_group": "C2/m", "property": "electric field gradients and quadrupole couplings", "method": {"name": "r²SCAN+rVV10", "program": "dft", "known_error": "In our tests on 74 crystals, none a known magnet or with a U, 83 quadrupole couplings lay typically 10% from the measured ones, but small ones can be far off, and in four salts with nearly degenerate d orbitals Fe's Mössbauer splittings were mostly 1.6 to 3 times too large."}, "notes": ["The gradients are for atoms at rest. Vzz is the tensor's principal value of largest size. A coupling is the size of eQVzz/h, for the isotope's tabulated quadrupole moment Q (Stone, IAEA, INDC(NDS)-0833, 2021).", "Spin–orbit coupling is left out, which can move the gradients at and beside In. In our tests it moved some heavy elements' by next to nothing, and Bi's in Bi₂Se₃ by over half.", "The gradients are those of the magnetic state, whose order, uneven filling of the orbitals or slight distortion can give a site a gradient or an asymmetry that the structure's symmetry forbids. Where it makes a site's atoms differ, the largest is given. An NQR line leaves out the hyperfine field of that order, which would split it.", "The remaining notes are on the crystal's structure and ground state.", "Without a U, the gap in r²SCAN+rVV10 of a compound with moments on an open d shell can be several times too narrow.", "r²SCAN+rVV10 can choose the wrong magnetic order, or give one to a crystal that really has none."], "structure": {"cell": {"a": 10.925, "b": 7.137, "c": 5.439, "beta": 98.75}, "sites": [["In", "4i", 0.3296, 0, 0.7045], ["Nb", "2a", 0, 0, 0], ["Cl", "8j", 0.106, 0.2457, 0.7967], ["F", "4i", 0.1336, 0, 0.2694]], "relaxed_in": "r²SCAN+rVV10", "starting_structure": "a calculated one from the Alexandria database"}, "values": {"sites": {"In": {"Vzz_1e21_V_per_m2": -2.17, "asymmetry": 0.09, "isotope": "115In", "quadrupole_coupling_size_MHz": 40.5, "highest_NQR_line_MHz": 6.74}, "Nb": {"Vzz_1e21_V_per_m2": -4.14, "asymmetry": 0.09, "isotope": "93Nb", "quadrupole_coupling_size_MHz": 32.0, "highest_NQR_line_MHz": 5.33}, "Cl": {"Vzz_1e21_V_per_m2": 7.07, "asymmetry": 0.28, "Vzz_axis": "towards a neighbouring Nb", "isotope": "35Cl", "quadrupole_coupling_size_MHz": 14.0, "highest_NQR_line_MHz": 7.07}, "F": {"Vzz_1e21_V_per_m2": 2.38, "asymmetry": 0.32}}}, "ground_state": {"method": "r²SCAN+rVV10", "program": "dft", "energy_above_hull_meV_per_atom": 22, "magnetic_order": "antiferromagnetic"}, "notes_on_the_results": {"notes": ["By Löwdin's projections, Cl's p orbital along the axis of Vzz holds 1.72 electrons, and the two across it 1.83 each on average. These counts move charge from anions to cations, so they compare only between sites with like neighbours, and to about 0.03 electron. In our tests an imbalance of under 0.2 electron followed the gradient poorly."]}, "run_times": {"this_property": ["r²SCAN+rVV10 single point with electric field gradients (18 atoms, 96 k-points, spin-polarised): 1.7 min on 16 vCPUs (Intel Xeon).", "r²SCAN+rVV10 single point (18 atoms, 96 k-points, spin-polarised): 1.9 min on 16 vCPUs (Intel Xeon).", "Together these used 57 vCPU-minutes."]}}